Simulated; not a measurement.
{"formula": "C5H8N2O", "space_group": "P-1", "property": "Bader charges", "method": {"name": "r²SCAN+rVV10, with Bader's analysis of the density", "program": "our DFT code", "known_error": "In our tests on over 100 crystals, our DFT code's and VASP's mean charges of an element differed by 0.01 e in the median, and by about 0.3 e at most, in perchlorates, where our DFT code's match a calculation with all the electrons."}, "notes": ["Sites are numbered by element in the order of the structure's list, and are given only where an element's atoms differ by 0.05 e or more.", "A Bader charge is not an oxidation state: in a salt it's usually smaller, and in an alloy it also counts how the atoms share the space.", "Our own script averages the atoms' charges, and gives any maximum of the density on a bond between two like atoms of a non-metal or metalloid to those atoms.", "The remaining notes are on the crystal's structure and ground state.", "In a crystal of molecules, the gap in r²SCAN+rVV10 was typically 35 to 45% narrower than by G₀W₀ in our tests."], "caution": "The crystal's structure or ground state is in some doubt; see the notes after the results.", "structure": {"cell": {"a": 5.517, "b": 6.181, "c": 8.74, "alpha": 97.8, "beta": 97.85, "gamma": 109.17}, "sites": [["C", "2i", 0.0699, 0.0536, 0.3081], ["C", "2i", 0.1255, 0.8327, 0.2432], ["C", "2i", 0.1346, 0.3385, 0.8608], ["C", "2i", 0.2106, 0.7337, 0.3736], ["C", "2i", 0.3403, 0.8954, 0.1456], ["H", "2i", 0.0191, 0.1302, 0.2087], ["H", "2i", 0.0908, 0.9887, 0.6282], ["H", "2i", 0.2444, 0.1808, 0.3864], ["H", "2i", 0.2584, 0.5057, 0.6797], ["H", "2i", 0.2732, 0.9699, 0.0496], ["H", "2i", 0.3809, 0.7419, 0.0978], ["H", "2i", 0.4826, 0.5789, 0.8578], ["H", "2i", 0.5181, 1.025, 0.219], ["O", "2i", 0.1866, 0.3185, 0.9988], ["N", "2i", 0.2796, 0.6578, 0.4778], ["N", "2i", 0.2994, 0.488, 0.7931]], "relaxed_in": "r²SCAN+rVV10", "starting_structure": "a measured one from the Crystallography Open Database"}, "values": {"mean_charges_e": {"C": 0.52, "H": 0.16, "O": -1.25, "N": -1.33}, "charges_of_unlike_sites_e": {"C1": -0.04, "C2": 0.14, "C3": 1.59, "C4": 0.94, "C5": -0.02, "H1": 0.07, "H2": 0.03, "H3": 0.06, "H4": 0.49, "H5": 0.07, "H6": 0.05, "H7": 0.5, "H8": 0.03}, "mean_basin_volumes_Å3": {"C": 8.0, "H": 5.2, "O": 16.2, "N": 19.4}}, "ground_state": {"method": "r²SCAN+rVV10", "program": "our DFT code", "energy_above_hull_meV_per_atom": 154, "magnetic_order": "none"}, "notes_on_the_results": {"notes": ["The remaining notes are on the crystal's structure and ground state.", "Its volume ends 12% smaller and its cell's a ends 6% shorter than in the measured structure from which it began. The calculation leaves out thermal and zero-point expansion.", "Learned potentials relaxed some other structures of this formula and put them higher, and DFT didn't calculate them, so one may still be lower."]}, "run_times": {"this_property": ["Our DFT code, r²SCAN+rVV10 single point with Bader charges (32 atoms, 144 k-points): 13 s on 16 vCPUs (AMD EPYC)."]}}